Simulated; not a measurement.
{"formula": "Al4GeO8", "space_group": "C2/m", "property": "point defect", "of": {"defect": "F on O's site", "site": ["O", "4i", 0.1651, 0, 0.2205]}, "method": {"name": "HSE06 supercell at one k-point, with the atoms held where r²SCAN left them after a search in PBEsol, and corrected for its size", "program": "VASP 6.6.1, with our DFT code for the band gap and the permittivities, and pydefect 0.10.1 for the correction"}, "notes": ["Only the nearest neighbours are listed, so longer bonds may be left out.", "The remaining notes are on the crystal's structure and ground state.", "The gap in r²SCAN is typically 20 to 30% too narrow, by our tests."], "caution": "Some of these results are doubtful; see the notes after them.", "structure": {"cell": {"a": 11.731, "b": 2.911, "c": 9.144, "beta": 124.61}, "sites": [["Al", "4i", 0.2396, 0, 0.6357], ["Al", "4i", 0.4622, 0, 0.2856], ["Ge", "2a", 0, 0, 0], ["O", "4i", 0.1072, 0, 0.69], ["O", "4i", 0.1651, 0, 0.2205], ["O", "4i", 0.3557, 0, 0.5403], ["O", "4i", 0.4386, 0, 0.0773]], "relaxed_in": "r²SCAN", "starting_structure": "a calculated one, made by putting other elements into a structure from the Materials Project or the Crystallography Open Database and relaxing it with the learned potential PET-OMat"}, "values": {"host_band_gap_eV": 5.95, "stable_charges": [1, -1], "transition_levels": [{"charges": "+1/-1", "above_valence_band_eV": 4.95, "below_conduction_band_eV": 1.0}]}, "ground_state": {"method": "r²SCAN", "program": "our DFT code", "energy_above_hull_meV_per_atom": 16, "magnetic_order": "none"}, "notes_on_the_results": {"notes": ["Charges from +1 to −1 were calculated, in a supercell of 104 atoms whose images lie 10.8 Å apart. There, at one mean-value k-point, away from Γ, VASP relaxed twelve defect structures with PBEsol, and then, with r²SCAN, the best at each charge that the defect held. A relaxation stops, often at its first step in the second functional, once it is predicted to gain under 4 meV more in the first or 8 meV in the second, and that gain is counted. One that runs out of steps may have up to 50 meV left. The size correction (after Kumagai and Oba) uses a static permittivity of 7.5 to 9.0 by axis. Of three sites it is on the one that is lowest at a charge of +1, by 0.35 and 0.56 eV in PBEsol. Its other charges were started only there, and on another site its levels may differ. Of the four sites that O has, only three were calculated.", "VASP then ran HSE06 on three of the defect's structures and on the perfect cell, with the atoms held. Those are the states that were stable in r²SCAN or might become so, and the hybrid hasn't tested any other charge. The valence-band top is the perfect cell's highest level, moved by r²SCAN's step from its k-point to the true top, and the gap of 5.9 eV is HSE06's by our DFT code.", "As the Fermi level rises through the gap, the defect's charge goes from +1 to −1. (+1/−1) lies 4.95 eV above the valence-band top and 1.00 eV below the conduction-band bottom. It takes more than one electron at once (negative U), and there the charge 0 lies 0.18 eV higher.", "Counting from the valence-band top, the study from r²SCAN's energies, in the same gap, has (+1/−1) at 4.99 eV.", "At a charge of +1, it has 2 Al at 1.95 Å and 1 Ge at 2.06 Å, where O had 1 Ge at 1.84 Å and 2 Al at 1.85 Å. At a charge of −1, it has 2 Al at 1.82 Å, where O had 1 Ge at 1.84 Å and 2 Al at 1.85 Å (of which 1 Ge is now 2.37 Å away), and lies 0.4 Å off the site.", "HSE06 often makes so wide a gap too narrow, by a few tenths of an eV or, in the widest, by over 2 eV, so levels may lie further from one edge or both than is given, and one just inside the true gap may be missed."], "on_the_method": {"known_error": "Twenty donors' levels were 0.13 eV from measured ones on average, but the eight deeper than 0.1 eV were 0.3 off and the worst 1.2."}}, "run_times": {"this_property": ["Our DFT code, r²SCAN single point (13 atoms, 80 k-points): 5 s on 4 vCPUs (Intel Xeon).", "Our DFT code, HSE06 single point with band energies (13 atoms, 48 k-points, bands at 1 k-point): 23 s on 16 vCPUs (Intel Xeon).", "Our DFT code, r²SCAN single point with band energies (13 atoms, 144 k-points, bands at 4 k-points): 9 s on 4 vCPUs (Intel Xeon Platinum 8488C).", "Our DFT code, r²SCAN DFPT Γ-point phonons, permittivity and Born charges with their ground state (13 atoms, 80 k-points, further k-points of its own for the field's response): 13 s on 16 vCPUs (AMD EPYC).", "pydefect, finite-size charge corrections, 13 runs: 2 to 3 s each on 4 vCPUs (AMD EPYC), summing to 29 s.", "Its runs, timed or not, include those on the perfect crystal, and the semilocal search for the defect's structures."]}}